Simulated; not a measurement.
{"formula": "Pd3Cu4Au", "space_group": "P4/mmm", "property": "plasma frequency and Fermi velocity", "method": {"name": "r²SCAN", "program": "The DFT code and BoltzTraP2 26.3.1", "known_error": "In our tests on 28 metals, its plasma frequencies missed the measured ones by 13% in the median and were mostly too high, most of all in the magnets Fe and FeSn, at 1.7 and 2.6 times the measured."}, "notes": ["BoltzTraP2 interpolated the bands from 180 irreducible k-points. The sums over the Fermi surface are at 300 K, without spin–orbit coupling. The plasma frequency is Drude's, unscreened. All electrons are taken to have one mean free path λ, which isn't calculated. Correlations that make electrons heavier are left out."], "values": {"plasma_frequency_eV": 5.76, "rms_fermi_velocity_1e5_m_per_s": 8.34, "resistivity_times_mean_free_path_1e-16_ohm_m2": 13.0, "lowest_plasma_frequency_eV": 5.67, "highest_plasma_frequency_eV": 5.81, "resistivity_times_mean_free_path_along_best_axis_1e-16_ohm_m2": 12.4, "resistivity_times_mean_free_path_along_worst_axis_1e-16_ohm_m2": 14.4}, "structure": {"cell": {"a": 3.023, "c": 11.834}, "sites": [["Pd", "1a", 0, 0, 0], ["Pd", "2g", 0, 0, 0.2464], ["Cu", "2h", 0.5, 0.5, 0.1225], ["Cu", "2h", 0.5, 0.5, 0.368], ["Au", "1b", 0, 0, 0.5]], "relaxed_in": "r²SCAN", "starting_structure": "a calculated one from the Alexandria database"}, "ground_state": {"method": "r²SCAN", "program": "dft", "energy_above_hull_meV_per_atom": 14, "magnetic_order": "none"}, "notes_on_the_results": {"notes": ["The plasma frequency is 5.81 eV in the ab plane and 5.67 along c, with a root mean square of 5.76. On their own k-mesh, these sums have 0.25 states per eV and atom at the Fermi level.", "The resistivity times λ is 12.4 × 10⁻¹⁶ Ω m² in the ab plane and 14.4 along c, with a harmonic mean of 13.0."]}, "run_times": {"this_property": ["r²SCAN single point with band energies, 2 runs (8 atoms, 392 k-points): 18 s (bands at 84 k-points) and 25 s (bands at 180 k-points) on 4 vCPUs (AMD EPYC).", "r²SCAN single point with band energies (8 atoms, 392 k-points, bands at 320 k-points): 14 s on 16 vCPUs (AMD EPYC).", "BoltzTraP2, band interpolation and Boltzmann transport, 2 runs (8 atoms, 8 bands): 10 s (84 irreducible k-points) and 10 s (180 irreducible k-points) on 4 vCPUs (AMD EPYC).", "Together these used 7.9 vCPU-minutes."]}}